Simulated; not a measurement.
{"formula": "Y3VFe8", "space_group": "R3m", "property": "magnetic moments under pressure", "method": {"name": "r²SCAN, from cells of slightly less and more volume with the shape and atoms relaxed, at 0 K", "program": "dft", "known_error": "In our tests of r²SCAN on three strongly magnetic metals, the net moment's fall with pressure was within 12% of the measured one in two of them, but three times too small in YFe₂, and in 29 crystals whose d ln m/d ln V was 1 or more, another meta-GGA found no magnetic order in half, and typically differed by a factor of two in the rest."}, "notes": ["The remaining notes are on the crystal's structure and ground state.", "r²SCAN puts the magnetic metals Cr, Fe and Co too low in energy beside many of their compounds, so one that has been made can seem unstable, most of all where that element is among its competing phases.", "r²SCAN can give a metal moments that are too large, or that the real one lacks, and can choose the wrong order."], "values": {"log_moment_slope_with_log_volume": 0.79, "hydrostatic_bulk_modulus_GPa": 106}, "structure": {"cell": {"a": 5.121, "c": 25.063}, "sites": [["Y", "3a", 0, 0, 0], ["Y", "3a", 0, 0, 0.1267], ["Y", "3a", 0, 0, 0.5048], ["V", "3a", 0, 0, 0.6284], ["Fe", "3a", 0, 0, 0.3144], ["Fe", "3a", 0, 0, 0.8148], ["Fe", "9b", 0.1668, 0.8332, 0.8998], ["Fe", "9b", 0.1674, 0.8326, 0.3956]], "relaxed_in": "r²SCAN", "starting_structure": "a guess, made by putting other elements into a known structure and scaling its cell"}, "ground_state": {"method": "r²SCAN", "program": "dft", "energy_above_hull_meV_per_atom": 74, "magnetic_order": "ferrimagnetic"}, "notes_on_the_results": {"notes": ["With 2% less and more volume (steps of 0.02 in ln V), and the shape and atoms relaxed, in the same magnetic order, the pressure changes by +2.20 and −2.03 GPa, which is a bulk modulus of 106 GPa. Each 1% of volume changes a by 0.34% and c by 0.32%.", "The integral of the spin density's size, which is 2.39 μB per atom, changes by −1.59% when squeezed and by +1.55% when stretched, so d ln m/d ln V is 0.79. The net moment changes by −0.107 and +0.106 μB per formula unit."]}, "run_times": {"this_property": ["r²SCAN relaxation in a fixed cell, 5 runs (12 atoms, 500 k-points, spin-polarised): from 36 s (1 step) to 88 s (3 steps) on 16 vCPUs, summing to 4.6 min."]}}